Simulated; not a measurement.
{"formula": "Ba5CrN5", "space_group": "C2/m", "property": "orbital make-up of the electronic states", "method": {"name": "r²SCAN+rVV10, with Löwdin's projections of the states", "program": "our DFT code", "known_error": "In our tests on 61 crystals, our DFT code and VASP agreed within 0.05 eV on a centre and 1 point on a share nine times in ten, but another choice of orbitals often changes a share by 10 to 60% of itself, and typically moves a centre by 0.1 eV, or by 0.3 for an early metal's d and 0.7 for a metal's p."}, "notes": ["Our DFT code projects the states on free atoms' orbitals, made orthogonal by Löwdin's method, and our own script averages over energy, so counts and shares are approximate.", "A shell's centre is the mean energy of the middle 80% of its filled states, over all its element's atoms, and its marks are the means around their 10% and 90% points. Its count includes its share of the bonds, so a formally empty shell has one too.", "What a shell has below the lowest energy that is counted, as in the 2s bands of N, O and F, is left out, so its count can be short.", "Energies are from the valence-band top, and states are counted down to −12 eV, or −17 for Ba 5p. A shell may have gaps between its marks, so its centre is a mean and needn't be a level. Weight in a distant band can pull a mark far out, and the centre too.", "The shares of the highest filled and the lowest empty state are means over any states that are degenerate with them. Those within 0.3 eV can differ, since a flatter band nearby can outweigh that state.", "The empty d shell of Ba is projected on for the shares, and not for the counts.", "The d shell of Ba is wide enough to take in part of the neighbours' states, so its weight in the filled states can be too high.", "These states are calculated without spin–orbit coupling, which would split Ba 5p."], "caution": "Some of these results are doubtful; see the notes after them.", "values": {"filled_shells": {"Ba 5p": {"electrons_per_atom": 5.9, "centre_eV": -13.22, "lower_mark_eV": -14.7, "upper_mark_eV": -12.2}, "Cr 3d": {"electrons_per_atom": 4.2, "centre_eV": -4.16, "lower_mark_eV": -4.4, "upper_mark_eV": -3.7}, "N 2p": {"electrons_per_atom": 4.4, "centre_eV": -2.59, "lower_mark_eV": -4.2, "upper_mark_eV": -1.2}}, "shares_within_0.3_eV_of_the_valence_band_top_percent": {"Ba 5d": 36, "N 2p": 14, "Cr 3d": 2, "the rest": 48}, "shares_within_0.3_eV_of_the_conduction_band_bottom_percent": {"Ba 5d": 49, "Cr 3d": 11, "N 2p": 7, "the rest": 33}, "shares_of_the_highest_filled_state_percent": {"Ba 5d": 33, "N 2p": 18, "Cr 3d": 2, "the rest": 47}, "shares_of_the_lowest_empty_state_percent": {"Ba 5d": 47, "Cr 3d": 16, "N 2p": 2, "the rest": 35}}, "structure": {"cell": {"a": 10.525, "b": 11.675, "c": 9.371, "beta": 111.11}, "sites": [["Ba", "4i", 0.0758, 0, 0.2017], ["Ba", "4i", 0.3364, 0, 0.0064], ["Ba", "4i", 0.3873, 0, 0.6157], ["Ba", "8j", 0.1704, 0.2648, 0.7563], ["Cr", "4g", 0, 0.2425, 0], ["N", "4i", 0.3496, 0, 0.311], ["N", "8j", 0.0588, 0.3282, 0.1621], ["N", "8j", 0.1299, 0.1535, 0.9922]], "relaxed_in": "r²SCAN+rVV10", "starting_structure": "a calculated one from the Materials Project"}, "ground_state": {"method": "r²SCAN+rVV10", "program": "our DFT code", "energy_above_hull_meV_per_atom": 0, "magnetic_order": "none"}, "notes_on_the_results": {"notes": ["The highest energy at which Ba 5p holds most of the states is −12.17 eV, and the next band begins 1.00 eV above that.", "The rest of the states lies in shells that aren't named, such as most elements' outer s, or in no orbital, as between the atoms. At the valence-band top it is so large that the named shells are a poor description. Most metals' empty p shells aren't projected on, so their neighbours' counts and shares take in part of that weight.", "The remaining notes are on the crystal's structure and ground state.", "In r²SCAN+rVV10, a gap as narrow as this crystal's is often half the real one, or less."]}, "run_times": {"this_property": ["Our DFT code, r²SCAN+rVV10 single point with density of states, 2 runs (22 atoms, 4×4×4 k-mesh, 448-point k-mesh for the density of states): 61 to 92 s each on 16 vCPUs.", "Of these, the runs added for the analysis of the shells used 25 vCPU-minutes.", "Of these, the runs added for the analysis of the band edges used 16 vCPU-minutes."]}}